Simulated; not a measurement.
{"formula": "K2Ca(CO3)2", "space_group": "R-3m", "property": "the thermal expansion, the Grüneisen parameter, and the volume and bulk modulus when warm", "method": {"name": "quasi-harmonic phonons, starting from the crystal as relaxed in r²SCAN", "program": "The DFT code; the learned potential PET-OMAD; the learned potential PET-MAD; the learned potential PET-OMat", "settings": {"functional": "r2SCAN", "axes": false}, "run_in": "r²SCAN", "by_quantity": ["bulk modulus: r²SCAN, Reuss's bound at 300 K", "Grüneisen parameter: r²SCAN, quasi-harmonic to first order, at 300 K", "heat capacity: r²SCAN, quasi-harmonic to first order, at constant pressure, with the electrons' part, if any, at 300 K", "linear thermal expansion: r²SCAN, quasi-harmonic to first order, at 300 K; a mean over directions"], "in_general": "Phonons at a few wavevectors are calculated with the crystal pulled and pushed, after relaxing it in the chosen functional. Grüneisen's relation gives the expansion, at the volume of 0 K. Further anharmonicity and magnetic disorder are left out. For 50 simple crystals at 300 K, PBEsol and r²SCAN were typically 5–10% off measurement, and one time in ten a quarter off (Adachi, 2009; Corruccini and Gniewek, 1961; others). The DFT code gives the forces and stresses. Our own scripts take the compliance and the phonons by finite differences, and sum over the modes. Learned potentials, on structures that they relaxed, usually guide the choice of wavevectors and swelling.", "caveats": ["Learned potentials only chose its wavevectors and screened its stability.", "Here the full approximation takes each frequency as a straight line in the strain. In our test on seven cubic crystals, a fifth to a third of its rise over the first-order value came from that simplification.", "This first-order formula was chosen here over the full quasi-harmonic one because it matched measured expansions better, and this crystal may have been among those compared."]}, "caution": "Some of these results are doubtful; see the notes after them.", "structure": {"cell": {"a": 5.381, "c": 17.994}, "sites": [["K", "6c", 0, 0, 0.2088], ["Ca", "3a", 0, 0, 0], ["C", "6c", 0, 0, 0.4125], ["O", "18h", 0.1382, 0.8618, 0.5871]], "relaxed_in": "r²SCAN", "starting_structure": "a measured one from the Crystallography Open Database"}, "values": {"mean_linear_thermal_expansion_at_300_K_by_r²SCAN_in_10⁻⁶/K": 20.6, "mean_linear_thermal_expansion_from_300_to_1000_K_by_r²SCAN_in_10⁻⁶/K": null, "mean_Grüneisen_parameter_at_300_K_by_r²SCAN": 1.37, "thermal_pressure_coefficient_at_300_K_by_r²SCAN_in_MPa/K": 2.81, "Reuss_bulk_modulus_at_300_K_by_r²SCAN_in_GPa": "42.2 (and 48.0 at 0 K without vibrations)", "heat_capacity_at_constant_pressure_at_300_K_by_r²SCAN_in_J/(K·mol_of_atoms)": 17.4, "volume_at_300_K_with_vibrations_by_r²SCAN_in_Å³_per_atom": "14.0 (and 13.67 without them)", "mean_linear_thermal_expansion_at_300_K_in_the_full_quasi-harmonic_approximation_by_r²SCAN_in_10⁻⁶/K": null, "share_of_the_positive_part_of_the_expansion_at_300_K_that_modes_with_a_negative_Grüneisen_parameter_cancel_by_r²SCAN_in_%": 2}, "notes_on_the_results": {"notes": ["Thermal expansion, quasi-harmonic to first order, in the DFT code with r²SCAN. The phonons are frozen waves at 3 special wavevectors, in supercells of up to 22 atoms, with the crystal pulled and pushed by up to 0.8%. The wavevectors were chosen by the learned potentials PET-OMAD and PET-MAD, which give 17.2 and 22.6 × 10⁻⁶/K for the mean coefficient, on structures that the potentials relaxed and DFT didn't. In our tests such a set typically missed a denser one's mean coefficient by 1%, and one time in ten by 4%.", "At 300 K the mean linear coefficient is 20.6 × 10⁻⁶/K. The mean coefficient is 13.8 at 100 K, 19.1 at 200 K, 21.4 at 400 K, 21.8 at 500 K and 22.3 at 700 K. By 1000 K its mean length has changed by over 1.7%, beyond which this first-order theory isn't trusted. At face value, and if the crystal stays solid, it gives 22.7 at 1000 K, 22.8 at 1300 K and an average of 22.1 from 300 to 1000 K, which isn't counted as a result. The modes and the stiffness are kept as at 0 K, so a real crystal's coefficient usually rises further when hot.", "At 300 K the coefficient is the mean Grüneisen parameter, 1.37, times the heat capacity, 2.04 J/(K cm³), over three times the bulk modulus, 45.3 GPa by Reuss's bound, all at the volume that zero-point motion gives at 0 K. The first two multiply to the thermal pressure coefficient, by which the pressure rises at fixed volume: 2.81 MPa/K. The full quasi-harmonic approximation, which lets the crystal soften as it swells, gives 24.0 × 10⁻⁶/K, which differs by over 15%, and so isn't counted as a result. In our test on alkali halides it was, in PBEsol, 30 to 60% above measurement, and in r²SCAN 10 to 25%, while the first-order value was within 10% in both. Here the full approximation takes each frequency as a straight line in the strain. In our test on seven cubic crystals, a fifth to a third of its rise over the first-order value came from that simplification.", "The lowest third of the modes, at 117 cm⁻¹ on average and with 45% of their kinetic energy on O, have a Grüneisen parameter of 1.65, and add 11.8 × 10⁻⁶/K to the mean coefficient. For the middle third (269 cm⁻¹, 62% on O) those are 1.36 and 8.6, and for the highest (1069 cm⁻¹, 57% on O) 0.15 and 0.2. In our test, a finer set of wavevectors typically moved such a parameter by under 0.1, but by up to 0.4, and a frequency by up to 6%. Modes with a negative Grüneisen parameter cancel 2% of what the rest adds.", "Zero-point motion changes the static crystal's volume by +1.10%, and warming to 300 K by a further +1.30%, which makes 14.00 Å³ per atom. That takes the bulk modulus from the static crystal's 48.0 GPa to 42.2. The heat capacity at 300 K is 17.0 J/(K·mol of atoms) at constant volume, and 17.4 at constant pressure.", "The calculated modes' frequencies follow, in cm⁻¹ at the volume of 0 K, with each one's Grüneisen parameter under an even pressure in brackets. At q = (0, 0, 3/2), which stands for 25.0% of the zone: 2 × 57 (3.06), 2 × 66 (−0.30), 101 (4.97), 113 (1.38), 122 (1.03), 136 (1.68), 148 (1.40), 2 × 150 (2.52), 2 × 154 (0.22), 2 × 167 (1.76), 2 × 237 (1.66), 237 (1.12), 2 × 273 (1.82), 352 (1.02), 2 × 686 (0.18), 2 × 690 (0.19), 862 (−0.04), 873 (0.04), 1098 (0.26), 1099 (0.25), 2 × 1411 (0.22), 2 × 1423 (0.26). At q = (1/2, 0, 1/2), which stands for 25.0% of the zone: 62 (−1.90), 82 (1.76), 95 (3.43), 99 (3.42), 117 (1.51), 117 (0.98), 133 (2.39), 149 (1.49), 150 (1.20), 155 (1.74), 157 (1.49), 168 (1.61), 181 (1.77), 182 (0.24), 185 (0.92), 202 (0.69), 226 (1.69), 272 (2.00), 276 (1.85), 282 (1.19), 307 (1.38), 688 (0.18), 689 (0.18), 695 (0.19), 696 (0.20), 853 (−0.07), 871 (0.04), 1094 (0.25), 1096 (0.26), 1413 (0.25), 1414 (0.22), 1420 (0.19), 1543 (0.25). At q = (0, 1/2, 1), which stands for 50.0% of the zone: 77 (1.44), 89 (1.90), 97 (2.16), 102 (3.40), 109 (0.72), 119 (1.31), 135 (0.87), 139 (2.06), 152 (1.24), 168 (0.77), 169 (2.20), 175 (1.32), 179 (1.63), 184 (2.13), 194 (0.62), 196 (0.43), 212 (1.83), 266 (1.55), 277 (1.20), 279 (1.95), 295 (1.58), 686 (0.16), 691 (0.20), 695 (0.21), 695 (0.18), 856 (−0.06), 871 (0.04), 1094 (0.25), 1096 (0.25), 1396 (0.22), 1431 (0.25), 1461 (0.24), 1495 (0.20). Here q is in the reciprocal axes of the conventional cell.", "In DFT the crystal is stable at the wavevectors that were calculated, near the volume that zero-point motion gives it, and hasn't been tested elsewhere. It is stable throughout the zone in the learned potentials PET-OMAD, PET-MAD and PET-OMat, on structures that the potentials relaxed and DFT didn't. Left out are defects, melting and other changes of phase, and any anharmonicity beyond the modes' shift with strain."], "on_the_method": {"caveats": ["The wavevectors were chosen by the learned potentials PET-OMAD and PET-MAD, which give 17.2 and 22.6 × 10⁻⁶/K for the mean coefficient, on structures that the potentials relaxed and DFT didn't. In our tests such a set typically missed a denser one's mean coefficient by 1%, and one time in ten by 4%.", "The full quasi-harmonic approximation, which lets the crystal soften as it swells and here, as a simplification, takes each frequency as a straight line in the strain, gives 24.0 × 10⁻⁶/K, which differs by over 15%, and so isn't counted as a result. In our test on alkali halides it was, in PBEsol, 30 to 60% above measurement, and in r²SCAN 10 to 25%, while the first-order value was within 10% in both.", "For the middle third (269 cm⁻¹, 62% on O) those are 1.36 and 8.6, and for the highest (1069 cm⁻¹, 57% on O) 0.15 and 0.2. In our test, a finer set of wavevectors typically moved such a parameter by under 0.1, but by up to 0.4, and a frequency by up to 6%."]}}, "run_times": {"this_calculation": ["The learned potential PET-OMAD, relaxation, and quasi-harmonic phonons in supercells (11-atom unit cell): 47 s on 4 vCPUs (AMD EPYC).", "The learned potential PET-MAD, relaxation, and quasi-harmonic phonons in supercells (11-atom unit cell): 62 s on 4 vCPUs (AMD EPYC).", "The learned potential PET-OMat, relaxation, and quasi-harmonic phonons in supercells (11-atom unit cell): 47 s on 4 vCPUs (AMD EPYC).", "r²SCAN single point, 70 runs: from 5 s (11 atoms, 196 k-points) to 14 s (22 atoms, 36 k-points) on 4 vCPUs (AMD EPYC), summing to 13 min.", "Together these used 63 vCPU-minutes."]}}